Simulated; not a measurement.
{"formula": "K2AgAs3Se6", "space_group": "P2_1/c", "property": "point defect", "of": {"defect": "Ag vacancy"}, "method": {"name": "r²SCAN+rVV10 supercell at one k-point, searched from several starting structures in PBEsol, corrected for its size, and set against HSE06's band edges", "program": "VASP 6.6.1, with our DFT code for the band edges and the permittivity, and pydefect 0.10.1 for the correction", "known_error": "This sort of defect wasn't checked systematically, but donors' levels deeper than 0.1 eV were 0.4 eV from measured ones on average, and anion vacancies' 0.6 eV, and localised holes were up to 0.8 eV too deep; formation energies were 0.5 eV off for Schottky and Frenkel pairs, nearly all in halides, and a like calculation of neutral oxygen vacancies was 0.8 eV off."}, "notes": ["Charges from +1 to −1 were calculated, in a supercell of 96 atoms whose images lie 14.7 Å apart. There, at one mean-value k-point, away from Γ, VASP relaxed seven defect structures with PBEsol, and then, with r²SCAN+rVV10, the best at each charge that the defect held. A relaxation stops, often at its first step in the second functional, once it is predicted to gain under 4 meV more in the first or 8 meV in the second, and that gain is counted. One that runs out of steps may have up to 50 meV left. The size correction (after Kumagai and Oba) uses a static permittivity of 8.9 to 11.8 by axis.", "The remaining notes are on the crystal's structure and ground state.", "r²SCAN+rVV10 puts Cu's and Ag's filled d levels too high, so such a compound's gap is typically 0.6 to 1.1 eV too narrow, and can close."], "values": {"host_band_gap_eV": 2.14, "stable_charges": [0, -1], "further_charges_may_be_stable": true, "transition_levels": [{"charges": "0/-1", "above_valence_band_eV": 0.52, "below_conduction_band_eV": 1.62, "kind": "hole localised at the defect"}], "formation_energy_with_fermi_level_at_valence_band_top_eV": {"0": 0.63, "-1": 1.15}, "formation_energy_with_fermi_level_in_mid_gap_eV": 0.08, "growth_for_these_energies": {"favours_the_defect": "most", "chemical_potentials_from_elements_at_0_K_eV": {"Ag": -0.34}, "in_equilibrium_with": ["solid KAsSe₂ from the Materials Project", "solid KAs₂Se₄ (structure by analogy)"]}, "opposite_growth": {"chemical_potentials_from_elements_at_0_K_eV": {"Ag": -0.03}, "in_equilibrium_with": ["elemental As", "solid Ag₂Se from the Materials Project", "solid KAg₃Se₂ from the Materials Project"], "adds_to_formation_energy_eV": 0.31}, "unpaired_electrons": {"0": 1, "-1": 0}, "capture_of_a_carrier": {"charge_before": 0, "captures": "electron", "zero_phonon_line_eV": 1.62, "relaxation_energy_eV": 0.54, "mean_phonon_energy_meV": 15, "huang_rhys_factor": 35.3, "classical_barrier_to_nonradiative_capture_eV": 0.54, "emission_peak_if_radiative_eV": 1.08, "emission_width_at_300_K_eV": 0.4}}, "structure": {"cell": {"a": 12.598, "b": 7.504, "c": 17.93, "beta": 127.96}, "sites": [["K", "4e", 0.0846, 0.1175, 0.2399], ["K", "4e", 0.2813, 0.6331, 0.6133], ["Ag", "4e", 0.0266, 0.0097, 0.4269], ["As", "4e", 0.2816, 0.0919, 0.6575], ["As", "4e", 0.3341, 0.558, 0.3699], ["As", "4e", 0.3863, 0.169, 0.5066], ["Se", "4e", 0.0889, 0.2234, 0.056], ["Se", "4e", 0.1527, 0.6924, 0.229], ["Se", "4e", 0.2158, 0.0943, 0.9196], ["Se", "4e", 0.2522, 0.5844, 0.959], ["Se", "4e", 0.3839, 0.2098, 0.8142], ["Se", "4e", 0.4582, 0.2426, 0.6644]], "relaxed_in": "r²SCAN+rVV10", "starting_structure": "a measured one from the Crystallography Open Database"}, "ground_state": {"method": "r²SCAN+rVV10", "program": "our DFT code", "energy_above_hull_meV_per_atom": 0, "magnetic_order": "none"}, "notes_on_the_results": {"notes": ["Aligned by the mean electrostatic potential, HSE06's valence-band top lies 0.30 eV below r²SCAN+rVV10's, and its conduction-band bottom 0.27 eV above r²SCAN+rVV10's, whose gap is 1.57 eV with the supercell's settings. Unless it is said below, a deep level stays put while those edges move, so its depth changes by that edge's shift.", "At the level (0/−1) the hole is localised on a pair of Se that were 4.26 Å apart. Its energy is taken from the orbital that it empties, in the distorted cell with that orbital filled, since r²SCAN would spread it out, and moves with the valence-band top from r²SCAN to HSE06. It isn't known whether the defect can turn positive, since no starting structure put a second hole into the first one's distortion.", "At a charge of −1, its 4 nearest Se (at first 2.63 to 2.78 Å away) move by up to 0.3 Å inwards, and its nearest Ag (at first 3.08 Å away) moves about 0.15 Å inwards. At a charge of 0 the defect has the localised hole. It is shared by two Se, which close from 4.26 to 3.27 Å and hold 36% of its orbital each.", "At a charge of 0 the defect can capture an electron from the conduction-band bottom, which frees 1.62 eV. The atoms then move, by 8.9 amu^½ Å in mass-weighted distance, and give 0.54 eV to phonons, so the emission peaks at 1.08 eV. Of that relaxation, 0.07 eV is the correction for the cell's size, mostly for the ions' polarisation beyond it. The motion and its forces are only those within the cell. By the forces that set off that motion, the phonons' mean energy is 15 meV, and so the Huang–Rhys factor is 35. That makes the band 0.21 eV wide at half its height in the cold, and 0.40 eV at 300 K. The two states' parabolas cross 0.54 eV up, which is the classical barrier to capture without light. Any error in HSE06's gap passes into these energies. Stiff modes rule the phonons' mean energy, so the Huang–Rhys factor is a lower bound. In our tests in GaN, this method's emission peaks were 0.15 to 0.9 eV too low.", "With the Fermi level less than 0.99 eV below the conduction-band bottom its energy is below zero, so it would form until it had pushed the Fermi level back."]}, "run_times": {"this_property": ["Our DFT code, r²SCAN single point, 2 runs (48 atoms): 25 s (12 k-points) and 40 s (32 k-points) on 16 vCPUs (Intel Xeon).", "Our DFT code, r²SCAN single point with band energies, 4 runs (48 atoms): from 31 s (18 k-points, bands at 4 k-points) to 2.2 min (12 k-points, bands at 55 k-points) on 16 vCPUs, summing to 5.6 min.", "Our DFT code, HSE06 single point with band energies (48 atoms, 4 k-points, bands at 3 k-points): 1.8 h on 32 vCPUs (Intel Xeon).", "Our DFT code, r²SCAN DFPT Γ-point phonons, permittivity and Born charges with their ground state (48 atoms, 12 k-points, further k-points of its own for the field's response): 22 min on 16 vCPUs (Intel Xeon).", "pydefect, finite-size charge corrections, 14 runs: 2 to 6 s each on 4 vCPUs (AMD EPYC), summing to 48 s.", "Its runs, timed or not, include those on the perfect crystal, and any on an element, but not those behind its hull of competing phases."]}}